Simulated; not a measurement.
{"property": "capture of carriers at a defect's level", "host": "Hf₀.₅Zr₀.₅O₂ in hafnia's polar orthorhombic form, with Hf and Zr in alternate (001) planes", "formula": "HfZrO4", "space_group": "Pc", "defect": "a vacancy of Zr", "symbol": "v_Zr", "level": "(-1/-2)", "series": ["Capture at the levels of v_Zr in Hf₀.₅Zr₀.₅O₂ in hafnia's polar orthorhombic form, with Hf and Zr in alternate (001) planes", "Capture at the (-1/-2) level of v_Zr in Hf₀.₅Zr₀.₅O₂ in hafnia's polar orthorhombic form, with Hf and Zr in alternate (001) planes, alone and with a neighbouring defect", "Capture at the (-1/-2) level of defects on a site of Zr in Hf₀.₅Zr₀.₅O₂ in hafnia's polar orthorhombic form, with Hf and Zr in alternate (001) planes", "Capture at the (-1/-2) level of a vacancy on a cation's site, in several hosts"], "method": "Every value is calculated by DFT, and not measured, in our plane-wave PAW DFT code. Each is under its method's name: the screened hybrid HSE06; DD-r²SCAN, which is r²SCAN with a share of 1/ε∞ = 0.205 of unscreened exact exchange; the middle-range hybrid HISS; or plain r²SCAN, whose gap is too narrow. The cell has 144 sites, on r²SCAN's lattice, with one mean-value k-point and smooth cutoffs centred on 510 eV (HSE06 and HISS) and 540 eV (DD-r²SCAN and r²SCAN). Each charge's start came from a search of many sites, shapes and spins in r²SCAN and HSE06, on an earlier build. HSE06 relaxed those starts. To find two states that a downhill path joins, one charge's structure is then given the other charge and relaxed. Each method relaxed both states at those spins, and followed each along the line through the minima, with closed shells kept unpolarised. Lower electronic states were searched for at both minima's structures, and not at the other points. The points take a looser SCF tolerance than the default, which moved a test's energy by under 0.2 meV. Where the carrier leaves its orbital on the defect, the difference of the two curves is extended as a straight line. Levels have Kumagai and Oba's correction (Phys. Rev. B 89, 195205), and count from that method's own band edges. The ions beyond the cell are added, as a second vibration that a point charge displaces, to the relaxation energies, Huang–Rhys factors, light, barriers and cross-sections. Cross-sections follow Alkauskas, Yan and Van de Walle (Phys. Rev. B 90, 075202), on each method's anharmonic curves. All take HSE06's electron–phonon coupling with the bands within 26 meV of the edge, uncorrected for the cell's charge, and a point charge's Sommerfeld factor at HSE06's harmonic mean mass. That analysis is by our own code. There is no spin–orbit coupling, dispersion term, vibrational entropy or narrowing of the gap by vibrations.", "lab_check": {"result": "This kind missed most of the marks that were set before it was compared with measurements. Only its levels passed. The figures are HSE06's, mostly for Si, Ge and GaN, and no gate oxide or silicon nitride was checked.", "levels": "Passed in HSE06 and DD-r²SCAN, and missed in the other two. 55 of 57 were found, and missed by 0.13 eV on average (10% of the gap), and by up to 0.67. DD-r²SCAN's missed by 0.13, HISS's by 0.18 and r²SCAN's by 0.28. Differences within a host missed by 0.14 eV, which is 90% of their mean size, though those over 0.2 eV had the right sign in 93% of pairs. The only three in oxides (Ga₂O₃ and ZnO) were all about 0.4 eV too shallow (34 to 71% of their depth). HSE06's gaps of GaN and AlN are 8% too narrow, and the other hybrids' 5 to 16% too wide. Oxides' gaps may be further off.", "relaxation_energies": "Missed. 20 were too large by 0.17 eV on average (53% of the measured mean), as an offset and not a factor, and the other hybrids' were larger still. In GaN about 0.07 eV of that comes from how the measured ones are defined. Changes within a host were good to 28%, and those over 0.1 eV had the right sign in 96% of pairs. Ten phonon energies were 37% too low, largely as they leave out the ions beyond the cell.", "light": "Missed. All 16 energies were too low, by 0.45 eV on average (17%; DD-r²SCAN's missed by 12% and HISS's by 11%) and by up to 1.3 in ZnO, though changes over 0.2 eV within a host all had the right sign. Ten widths in GaN were within 11% on average, but their order was unreliable.", "cross_sections": "Missed badly. 30 of 44 got a value. The 16 that release under three times their relaxation energy were off by a median factor of 10, and by up to 10⁵. The other 14 were off by a median factor of about 6,000, and by up to 10¹⁰ or more, nearly all too low, as were all 7 at attractive centres.", "barriers": "Missed. The cross-sections' own had a value for only 11, which missed by 0.02 eV on average, or as much as their size. Of the 16 classical barriers on the curves, 8 were under 0.1 eV, and the rest were 0.12 to 2.3 eV. So a high barrier or a small cross-section here doesn't show that the real capture is slow."}, "known_error": "A random sample, of 69 levels of 25 defects, was repeated in HSE06 in a cell about twice as large, at one k-point. In gaps over 2 eV the levels moved by 0.3% of the gap on average, the relaxation energies by 1.5% of their mean and the barriers by 5% of theirs. In narrower gaps those were 1.3%, 7% and 27%, the last mostly in a few cases. Cross-sections typically moved under twofold, but at worst by over 10⁵ (in Ge). By the later, fuller set of those repeats, about one in nine distances between the minima, and one in seven Huang–Rhys factors, moved by 10% or more. Searching 26 crossings in all coordinates changed their barriers by about 20% of their mean, and lowered 5 by over 0.1 eV. In a small cell, VASP's HSE06 repeated 172 sums of the two relaxation energies to 0.3% of their mean in the wider gaps, and to 0.5% in the narrower. In one more it ended in another electronic state, and was 55% higher. A barrier that rests on an extended curve is rough. Searching 61 defects again, with three times the random moves, found a lower state at 7 of their 183 stable charges (4%).", "definitions": "Q is the mass-weighted distance along the straight line from the higher charge's minimum (x = 0) to the lower's (x = 1). A charge's relaxation energy is its energy at the other's structure above its own minimum. Its phonon energy is from the cell's curvature along Q about that minimum, and its Huang–Rhys factor counts the phonons in its relaxation. A barrier on the curves is the least classical energy at which the two states meet, with the carrier at its band's edge. Tunnelling or a crossing off the line can make a real activation energy far lower, and a repulsive centre's field adds to it. Marcus's is (released − λ)²/4λ, for the mean relaxation energy λ, where the two are within twofold. A capture is inverted if it releases more than the final charge's relaxation energy. Light's energies are vertical ones, between the level and that band's edge. They're given where they lie in the gap and both charges keep the carrier on the defect, and don't show that it glows. A width is at half height, for a Gaussian. It takes one vibration along the line for all those in the cell, and so is narrower than they would give wherever soft and stiff ones both take part. A cross-section is for direct capture by many phonons alone, into one final structure, and is the coefficient over √(3kT/m), with the density-of-states mass. It leaves out capture through excited or hydrogen-like states, other vibrations, Auger capture and light, so a real one can be far larger. The carrier is taken to be in its band, though many oxides trap holes by themselves. A host's atom between the sites, with an empty site beside it, has sometimes just swung aside by about 1 Å, with its bonds whole. A small v is a vacancy.", "notes_with_values_in_HSE06_unless_they_name_another_method": ["In this host HSE06 traps a hole with no defect, about 0.35 eV from its band's edge. So a defect binds one only by as much as its level is deeper than that.", "Some of these results are doubtful; see the notes after them."], "band_gap_eV": {"HSE06": 5.62, "DD-r²SCAN": 6.33, "HISS": 6.49, "r²SCAN": 4.47}, "level_above_valence_band_eV": {"HSE06": 1.86, "DD-r²SCAN": 2.19, "HISS": 2.38, "r²SCAN": 1.07}, "distance_between_the_minima_u½Å": {"HSE06": 2.8, "DD-r²SCAN": 2.81, "HISS": 2.77, "r²SCAN": 2.7}, "longest_move_of_an_atom_Å": {"HSE06": 0.26, "DD-r²SCAN": 0.26, "HISS": 0.25, "r²SCAN": 0.25}, "part_of_each_relaxation_energy_from_ions_beyond_the_cell_eV": 0.29, "states": [{"charge": -1, "net_spin_μB": 1, "structure_in_HSE06": "One O lies between the sites, with 1 O at 1.31 Å and 1 Hf at 2.40 Å. A 7-fold site of Zr is empty, 1.60 Å from the O. A 3-fold site of O is empty, 1.08 Å from the O. The two empty sites are 2.03 Å apart.", "relaxation_is_a_rough_one_from_an_extended_curve_in": "r²SCAN", "relaxation_energy_eV": {"HSE06": 1.47, "DD-r²SCAN": 1.54, "HISS": 1.65, "r²SCAN": 1.04}, "phonon_energy_meV": {"HSE06": 37, "DD-r²SCAN": 37, "HISS": 39, "r²SCAN": 35}, "Huang_Rhys_factor": {"HSE06": 36.0, "DD-r²SCAN": 37.0, "HISS": 39.0, "r²SCAN": 25.0}}, {"charge": -2, "net_spin_μB": 0, "structure_in_HSE06": "A 7-fold site of Zr is empty. Of the host's other atoms, these have drawn together: O–O from 2.73 to 1.45 Å. Of the host's other atoms, these have drawn apart: Zr–O from 2.16 to 3.25 Å.", "relaxation_energy_eV": {"HSE06": 1.6, "DD-r²SCAN": 1.64, "HISS": 1.71, "r²SCAN": 1.45}, "phonon_energy_meV": {"HSE06": 39, "DD-r²SCAN": 40, "HISS": 41, "r²SCAN": 38}, "Huang_Rhys_factor": {"HSE06": 37.0, "DD-r²SCAN": 37.0, "HISS": 38.0, "r²SCAN": 34.0}}], "electron_capture": {"reaction": "v_Zr(-1) + e⁻ → v_Zr(-2)", "centre": "repulsive", "energy_released_eV": {"HSE06": 3.76, "DD-r²SCAN": 4.14, "HISS": 4.11, "r²SCAN": 3.4}, "Marcus's_barrier_eV": {"HSE06": 0.81, "DD-r²SCAN": 1.03, "HISS": 0.88, "r²SCAN": 0.93}, "emitted_light_eV": {"HSE06": 2.16, "DD-r²SCAN": 2.5, "HISS": 2.41, "r²SCAN": 1.95}, "its_width_at_0_K_eV": {"HSE06": 0.62, "DD-r²SCAN": 0.63, "HISS": 0.65, "r²SCAN": 0.6}, "absorbed_light_that_frees_the_carrier_eV": {"HSE06": 5.24, "DD-r²SCAN": 5.67, "HISS": 5.77}, "direct_multiphonon_cross_section_at_300_K_cm²": {"HSE06": "under 1e-24", "DD-r²SCAN": "under 1e-24", "HISS": "under 1e-24", "r²SCAN": 4.1e-24}, "in_HSE06": {"coupling_eV_per_u½Å": 0.043, "coupling_taken_at": "v_Zr(-1)", "Sommerfeld_factor_at_300_K": 0.015}}, "hole_capture": {"reaction": "v_Zr(-2) + h⁺ → v_Zr(-1)", "centre": "attractive", "energy_released_eV": {"HSE06": 1.86, "DD-r²SCAN": 2.19, "HISS": 2.38, "r²SCAN": 1.07}, "barrier_rests_on_an_extended_curve_in": "HSE06, DD-r²SCAN, HISS and r²SCAN", "barrier_on_the_curves_eV": {"HSE06": 0.02, "HISS": 0.09, "r²SCAN": 0.0}, "Marcus's_barrier_eV": {"HSE06": 0.02, "DD-r²SCAN": 0.06, "HISS": 0.07, "r²SCAN": 0.01}, "emitted_light_eV": {"HSE06": 0.38, "DD-r²SCAN": 0.66, "HISS": 0.73}, "absorbed_light_that_frees_the_carrier_eV": {"HSE06": 3.46, "DD-r²SCAN": 3.83, "HISS": 4.09, "r²SCAN": 2.52}, "doubts_on_the_cross_section": "A value over 1.7e-14 cm² passes what s-wave scattering allows at 300 K, so it only shows that the capture is very fast.", "direct_multiphonon_cross_section_at_300_K_cm²": {"HSE06": 1.8e-13, "DD-r²SCAN": 2.7e-14, "HISS": 2.8e-14, "r²SCAN": 3.6e-13}, "its_range_among_the_hybrids_in_decades": 0.8, "in_HSE06": {"coupling_eV_per_u½Å": 0.027, "coupling_taken_at": "v_Zr(-1)", "Sommerfeld_factor_at_300_K": 18.0, "coefficient_at_300_K_cm³_per_s": 1.4e-06, "cross_section_cm²": {"150 K": 3.4e-13, "450 K": 1.2e-13}, "its_activation_energy_near_300_K_eV": -0.02}}, "agreement_between_methods": {"the_level_lies": {"in the gap's lower half": "HSE06, DD-r²SCAN, HISS and r²SCAN"}, "the_lower_barrier_on_the_curves_is": {"the hole's": "HSE06, DD-r²SCAN, HISS and r²SCAN"}, "the_electron's_capture_is": {"inverted": "HSE06, DD-r²SCAN, HISS and r²SCAN"}, "the_hole's_capture_is": {"inverted": "HSE06, DD-r²SCAN, HISS and r²SCAN"}, "range_of_λ_among_the_hybrids_as_percent_of_its_mean": 9}, "atoms_in_HSE06": {"orbital_that_takes_the_carrier": "By Löwdin's projections at x = 0.5 and one k-point, which can make like atoms differ, it has 57% on O1 (mostly p) and 27% on O2 (mostly p), and 1% on the half of the atoms that is furthest from the defect.", "bonds_and_near_distances_that_change_most_Å_from_-1_to_-2": ["Hf1–O1 2.395 → 2.113", "O2–Hf1 3.059 → 2.783", "O6–O2 3.302 → 3.551", "O2–O4 4.198 → 4.421", "O9–O2 3.109 → 3.332", "Hf2–O2 2.387 → 2.225", "Zr2–O2 2.286 → 2.134", "O2–O1 1.307 → 1.450", "Zr3–O11 3.142 → 3.011"], "shortest_distances_between_a_vacancy's_neighbours_Å": ["O–O 1.31 → 1.45 (2.73 in the perfect crystal)", "O–O 2.72 → 2.72 (2.54 in the perfect crystal)", "O–O 2.72 → 2.74 (2.56 in the perfect crystal)", "O–O 2.68 → 2.79 (2.53 in the perfect crystal)", "O–O 2.79 → 2.78 (2.56 in the perfect crystal)", "O–O 2.87 → 2.87 (2.66 in the perfect crystal)"], "columns": "atom | place at x = 0, in Å from the defect's middle | move to x = 1, in Å | moments at x = 0 and 1, in μB | Bader charges likewise", "nearest_atoms": ["O1 | -0.41 -0.39 -0.22 | 0.12 -0.01 -0.19 | 0.57 0.00 | -0.30 -0.66", "O2 | -1.67 -0.04 -0.25 | -0.06 -0.14 -0.20 | 0.34 0.00 | -0.52 -0.80", "O3 | 1.34 -2.68 -0.78 | 0.03 -0.06 0.00 | 0.00 0.00 | -1.41 -1.40", "Hf1 | 0.04 -1.66 -2.19 | -0.05 0.05 0.08 | 0.01 0.00 | 2.75 2.76", "O4 | 1.31 2.10 1.79 | 0.01 0.01 0.01 | 0.00 0.00 | -1.32 -1.31", "Zr1 | 2.56 -1.66 0.60 | -0.03 0.00 -0.01 | 0.00 0.00 | 2.70 2.70", "O5 | -1.44 2.54 -0.94 | 0.01 0.02 0.01 | 0.01 0.00 | -1.34 -1.34", "O6 | -1.53 2.51 1.85 | 0.00 0.00 0.00 | 0.00 0.00 | -1.33 -1.33", "O7 | -1.28 -2.64 -0.81 | 0.01 -0.11 0.00 | 0.02 0.00 | -1.39 -1.38", "O8 | 1.50 2.19 -0.93 | 0.02 0.04 -0.01 | 0.00 0.00 | -1.32 -1.32", "O9 | -0.80 0.04 2.73 | 0.00 0.01 0.00 | 0.00 0.00 | -1.30 -1.30", "O10 | 3.15 0.04 -0.27 | 0.00 0.00 0.00 | 0.00 0.00 | -1.37 -1.37", "O11 | -0.82 0.04 -2.86 | -0.04 -0.03 -0.12 | 0.00 0.00 | -1.37 -1.36", "O12 | 1.78 -0.61 -2.76 | -0.01 0.00 0.01 | 0.00 0.00 | -1.39 -1.39", "Zr2 | -2.94 -1.76 0.56 | 0.07 0.05 -0.05 | 0.02 0.00 | 2.72 2.73", "Zr3 | -2.84 -1.62 -4.61 | 0.01 0.01 0.01 | 0.00 0.00 | 2.73 2.73"]}, "curves_in_HSE06": {"columns": "x | Q in u½Å | the cell's energy in eV above its own minimum, of v_Zr(-1) | of v_Zr(-2). Brackets mark a point that the curve leaves out, as one charge's electrons are changing their state there or before it, and a dash one that wasn't obtained.", "points": ["-1.46 | -4.08 | 2.583 | 6.759", "-1.06 | -2.96 | 1.392 | 5.003", "-0.69 | -1.93 | 0.597 | 3.510", "-0.33 | -0.93 | 0.140 | 2.263", "0.00 | 0.00 | 0.000 | 1.316", "0.25 | 0.70 | 0.079 | 0.758", "0.50 | 1.40 | 0.316 | 0.345", "0.75 | 2.10 | 0.703 | 0.089", "1.00 | 2.80 | (1.186) | 0.000", "1.32 | 3.68 | (1.548) | 0.151", "1.63 | 4.55 | – | 0.614", "1.93 | 5.40 | – | 1.415", "2.24 | 6.27 | – | 2.614"]}, "host_crystal": {"primitive_cell_Å": ["0.0000 5.0511 0.0000", "-0.0077 0.0000 5.0781", "5.2654 0.0000 -0.0080"], "supercell_matrix": [[-2, 1, -1], [1, -2, -1], [-1, -2, 1]], "nearest_image_Å": 12.5, "means_over_directions_in_r²SCAN": {"optical_permittivity": 4.88, "static_permittivity": 23.6, "mean_longitudinal_optical_phonon_meV": 83}, "masses_of_one_band_and_valley_in_HSE06": {"electron": {"density_of_states": 1.8, "harmonic_mean": 1.8}, "hole": {"density_of_states": 2.5, "harmonic_mean": 1.7}}}, "notes_on_the_results": {"notes_with_values_in_HSE06_unless_they_name_another_method": ["In HSE06 the carrier changes its orbital on the defect between the minima. The curves keep to one orbital, so barriers beyond that change are less sure."]}, "run_times": ["HSE06 relaxation and search for lower electronic states in our DFT code, 3 runs (143 atoms): 25 to 33 s each on one H200.", "HSE06 in our DFT code: both charges' relaxations, the points of both curves, and the searches for lower electronic states (143 atoms): 192 s on one H200.", "HSE06 relaxation of the perfect supercell, and band edges in the primitive cell, in our DFT code (144 atoms): 24 s on one H200.", "HSE06 electron–phonon couplings with the band edges in our DFT code (143 atoms): 136 s on one H200.", "DD-r²SCAN in our DFT code: both charges' relaxations, the points of both curves, and the searches for lower electronic states (143 atoms): 253 s on one H200.", "DD-r²SCAN relaxation of the perfect supercell, and band edges in the primitive cell, in our DFT code (144 atoms): 24 s on one H200.", "HISS in our DFT code: both charges' relaxations, the points of both curves, and the searches for lower electronic states (143 atoms): 253 s on one H200.", "HISS relaxation of the perfect supercell, and band edges in the primitive cell, in our DFT code (144 atoms): 34 s on one H200.", "r²SCAN in our DFT code: both charges' relaxations, the points of both curves, and the searches for lower electronic states (143 atoms): 557 s on 32 vCPUs (AMD EPYC).", "r²SCAN relaxation of the perfect supercell, and band edges in the primitive cell, in our DFT code (144 atoms): 17 s on 32 vCPUs (AMD EPYC)."]}